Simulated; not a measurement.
{"formula": "Ba3ZnIn2", "space_group": "Cmmm", "property": "electric field gradients and quadrupole couplings", "method": {"name": "r²SCAN", "program": "dft", "known_error": "In our tests on 74 crystals, 83 quadrupole couplings of various elements lay typically 10% from the measured ones, and within 25% four times in five, though small ones can be far off."}, "notes": ["The gradients are for atoms at rest. Vzz is the tensor's principal value of largest size. A coupling is the size of eQVzz/h, for the isotope's tabulated quadrupole moment Q (Stone, IAEA, INDC(NDS)-0833, 2021). A site's number counts its element's sites in the structure's order.", "Spin–orbit coupling is left out, which can move the gradients at and beside In. In our tests it moved some heavy elements' by next to nothing, and Bi's in Bi₂Se₃ by over half."], "caution": "Some of these results are doubtful; see the notes after them.", "values": {"sites": {"Ba1": {"Vzz_1e21_V_per_m2": 3.33, "asymmetry": 0.17, "isotope": "137Ba", "quadrupole_coupling_size_MHz": 19.0, "highest_NQR_line_MHz": 9.55}, "Ba2": {"Vzz_1e21_V_per_m2": -1.43, "asymmetry": 0.49, "isotope": "137Ba", "quadrupole_coupling_size_MHz": 8.15, "highest_NQR_line_MHz": 4.24}, "Zn": {"Vzz_1e21_V_per_m2": 1.83, "asymmetry": 0.24, "isotope": "67Zn", "quadrupole_coupling_size_MHz": 5.41, "highest_NQR_line_MHz": 1.61}, "In": {"Vzz_1e21_V_per_m2": -1.38, "asymmetry": 0.94, "Vzz_axis": "along b", "isotope": "115In", "quadrupole_coupling_size_MHz": 25.7, "highest_NQR_line_MHz": 3.96}}}, "structure": {"cell": {"a": 5.942, "b": 17.859, "c": 4.193}, "sites": [["Ba", "2a", 0, 0, 0], ["Ba", "4i", 0, 0.3409, 0], ["Zn", "2c", 0.5, 0, 0.5], ["In", "4j", 0, 0.1752, 0.5]], "relaxed_in": "r²SCAN", "starting_structure": "a calculated one from the Alexandria database"}, "ground_state": {"method": "r²SCAN", "program": "dft", "energy_above_hull_meV_per_atom": 59, "magnetic_order": "none"}, "notes_on_the_results": {"notes": ["At In, a coarser mesh of k-points changes the gradient by 18%.", "By Löwdin's projections, In's p orbital along the axis of Vzz holds 0.71 electrons, and the two across it 0.67 each on average. These counts move charge from anions to cations, so they compare only between sites with like neighbours, and to about 0.03 electron. In our tests an imbalance of under 0.2 electron followed the gradient poorly.", "At Ba1, Ba2 and Zn, a coarser mesh of k-points may change the gradient by up to a quarter, or by 0.04 × 10²¹ V/m² where it is small.", "Where the asymmetry is near 1, Vzz's sign and axis say little."]}, "run_times": {"this_property": ["r²SCAN single point with electric field gradients, 2 runs (6 atoms): 10 s (864 k-points) and 15 s (1,800 k-points) on 16 vCPUs (AMD EPYC).", "r²SCAN single point (6 atoms, 384 k-points): 23 s on 4 vCPUs (AMD EPYC).", "Together these used 8.2 vCPU-minutes."]}}